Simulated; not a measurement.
{"formula": "Sc5HfAl2", "space_group": "Pbam", "property": "magnetic ground state among collinear orders", "method": {"name": "r²SCAN", "program": "dft", "known_error": "On metals with no moment on V to Ni or in an f shell in our tests, it told rightly whether a magnet has a net moment or is an antiferromagnet in 4 of 7, gave moments to 7 of 18 that have no magnetic order, and made weak magnets' moments several times too large. Its competing phases and elements may have used any of our builds. Put on one zero, their energies agreed within 0.13 meV per atom in nine of ten, but about one magnetic run in fifty ended in another state."}, "notes": ["The moments are spins alone, and a site's is that within a sphere whose radius is about 0.4 of its atom's shortest bond.", "A label such as Sc1 counts that element's sites, in the structure's order.", "The values with spin–orbit coupling rest on a further run, with no atom moved and the spins started along c. All the others leave it out.", "The polarisation is averaged over about 0.1 eV."], "caution": "Some of these results are doubtful; see the notes after them.", "values": {"magnetic_order": "ferromagnetic", "kind_of_order_is_decided_in_this_method": false, "net_moment_μB_per_formula_unit": 3.51, "magnetisation_T": 0.24, "site_moments_μB": {"Sc1": 0.4, "Sc2": 0.42, "Sc3": 0.39, "Hf": 0.47, "Al": -0.05}, "spin_polarisation_at_fermi_level_percent": 26, "with_spin_orbit": {"sizes_of_spin_moments_μB": {"Sc": 0.41, "Hf": 0.47}, "net_spin_moment_μB_per_formula_unit": 3.54}, "without_it_on_the_same_k_points": {"sizes_of_spin_moments_μB": {"Sc": 0.41, "Hf": 0.48}, "net_spin_moment_μB_per_formula_unit": 3.56}, "list_of_orders": [{"order": "parallel spins", "energy_meV_per_magnetic_atom": 0}, {"order": "spins opposed in half of the Sc3–Sc3 pairs at 4.39 Å and none at 4.46 Å (0.4 μB on only 2/5 of the Sc and no moment on Hf)", "energy_meV_per_magnetic_atom": 4.8}, {"order": "spins opposed in all of the Sc1–Sc2 pairs at 4.38 Å and none of the Sc1–Sc1 pairs at 4.40 Å (0.5 μB on only 3/10 of the Sc and 0.6 μB on only half of the Hf)", "energy_meV_per_magnetic_atom": 5.5}]}, "structure": {"cell": {"a": 6.26, "b": 12.513, "c": 4.397}, "sites": [["Sc", "2a", 0, 0, 0], ["Sc", "4g", 0.008, 0.2507, 0], ["Sc", "4h", 0.2503, 0.377, 0.5], ["Hf", "2c", 0, 0.5, 0], ["Al", "4h", 0.2428, 0.6233, 0.5]], "relaxed_in": "r²SCAN", "starting_structure": "a calculated one from the Alexandria database"}, "ground_state": {"method": "r²SCAN", "program": "dft", "energy_above_hull_meV_per_atom": 58}, "notes_on_the_results": {"notes": ["By their coarse meshes of k-points, the list's energies can be several meV off.", "The magnetic order is undecided, since the lowest states are too close to rank with confidence. One of them has opposed spins and no net moment, and the values are for another. DFT often gives a metal weak moments that the real one lacks, so this one's may not be real.", "This is the lowest state found from 40 collinear starts. The list's distances and energies, per Sc or Hf atom, are from rougher runs with fewer k-points, on the structure relaxed from parallel spins. With the two compared states relaxed and with the full k-points, the best other state lies 3.4 meV per Sc or Hf atom higher. The list leaves out further states, from +9.3 up."]}}